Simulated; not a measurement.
{"formula": "Nb2.25V0.75B4", "space_group": "Immm", "property": "random alloy", "of": {"alloy": "(Nb1-xVx)3B4", "x": 0.25}, "method": {"name": "r²SCAN on a special quasirandom cell of 56 atoms, at 0 K and without the entropy of mixing", "program": "The DFT code, and icet 4.0 for the arrangement", "known_error": "We have no test on such alloys, and in our tests on eight alloys of two metals, the mixing energy missed the measured or fitted one by 17 meV per atom on average, and by 48 in Cu–Au."}, "notes": ["Neither end member was found to have moments, and the cell was calculated without spin.", "V is spread evenly over 2 kinds of site, though real atoms may prefer one.", "The formation energy is relative to bcc Nb, bcc V and α-rhombohedral B."], "structure": {"cell": {"a": 3.103, "b": 3.249, "c": 13.894}, "sites": [[{"Nb": 0.75, "V": 0.25}, "2a", 0, 0, 0], [{"Nb": 0.75, "V": 0.25}, "4j", 0.5, 0, 0.1853], ["B", "4i", 0, 0, 0.4355], ["B", "4j", 0.5, 0, 0.367]], "relaxed_in": "r²SCAN", "starting_structure": "one between the relaxed Nb3B4 and V3B4, both begun in the structure of Nb3B4, which is a calculated one from the Materials Project"}, "values": {"mixing_energy_meV_per_atom": 35.9, "interaction_parameter_eV_per_shared_site": 0.447, "formation_energy_eV_per_atom": -0.811, "density_g_per_cm3": 6.89, "volume_Å3_per_atom": 10.01, "volume_above_vegards_law_percent": 0.8}, "ground_state": {"method": "r²SCAN", "program": "dft", "energy_above_hull_meV_per_atom": 36}, "notes_on_the_results": {"notes": ["The mixing energy takes the end members on the cell's own k-points, and would be 35.9 meV per atom with them on their usual meshes. In our tests on small cells of metals, the k-points left errors of up to 4 meV per atom in the mixing energy.", "The structure is the supercell's average, in Nb3B4's symmetry, and the atoms lie up to 0.10 Å from its sites. A learned potential took the relaxation's first steps, and DFT finished it."]}, "run_times": {"this_property": ["r²SCAN single point, 16 runs: from 5 s (7 atoms, 480 k-points, light settings) to 35 s (7 atoms, 1,440 k-points) on 4 vCPUs (AMD EPYC), summing to 3.5 min.", "r²SCAN single point, 3 runs: from 7 s (14 atoms, 288 k-points, spin-polarised, light settings) to 2.9 min (56 atoms, 180 k-points) on 16 vCPUs (AMD EPYC), summing to 3.1 min.", "r²SCAN relaxation (7 atoms, 512 k-points, 5 steps): 11 s on 4 vCPUs (AMD EPYC).", "r²SCAN relaxation, 4 runs: from 7 s (7 atoms, 1,296 k-points, 5 steps) to 2.1 min (56 atoms, 80 k-points, 4 steps) on 16 vCPUs (AMD EPYC), summing to 2.5 min.", "r²SCAN single point with band energies, 2 runs (7 atoms): 7 s (800 k-points, bands at 571 k-points) and 8 s (640 k-points, bands at 512 k-points) on 16 vCPUs (AMD EPYC).", "The learned potential PET-OMat, first guess at the structure, which DFT may not use (7 atoms): 10 s on 4 vCPUs (AMD EPYC).", "The learned potential PET-MAD, relaxations of the shaken end members, with the choice of their supercell (56 atoms): 23 s on 4 vCPUs (Intel Xeon).", "icet and the learned potential PET-MAD, search for a special quasirandom structure, and its relaxation to start DFT from (56 atoms): 27 s on 4 vCPUs (Intel Xeon).", "Together these used 1.9 vCPU-hours.", "Its runs, timed or not, include those on its pure end members."]}}